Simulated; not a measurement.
{"formula": "Ca2Ag7In12", "space_group": "P-6", "property": "Bader charges", "method": {"name": "r²SCAN, with Bader's analysis of the density", "program": "our DFT code", "known_error": "In our tests on over 100 crystals, our DFT code's and VASP's mean charges of an element differed by 0.01 e in the median, and by about 0.3 e at most, in perchlorates, where our DFT code's match a calculation with all the electrons."}, "notes": ["Sites are numbered by element in the order of the structure's list, and are given only where an element's atoms differ by 0.05 e or more.", "A Bader charge is not an oxidation state: in a salt it's usually smaller, and in an alloy it also counts how the atoms share the space.", "Our own script averages the atoms' charges, and gives any maximum of the density on a bond between two like atoms of a non-metal or metalloid to those atoms.", "Electrons between the atoms, as in an electride, count as an atom's unless the density has a maximum there."], "values": {"mean_charges_e": {"Ca": 1.44, "Ag": -0.64, "In": 0.14}, "charges_of_unlike_sites_e": {"Ag1": -0.45, "Ag2": -0.65, "Ag3": -0.71, "In1": 0.07, "In2": 0.19, "In3": 0.03, "In4": 0.26}, "mean_basin_volumes_Å3": {"Ca": 16.3, "Ag": 24.3, "In": 23.9}}, "structure": {"cell": {"a": 11.391, "c": 4.35}, "sites": [["Ca", "1a", 0, 0, 0], ["Ca", "1d", "1/3", "2/3", 0.5], ["Ag", "1e", "2/3", "1/3", 0], ["Ag", "3j", 0.0809, 0.4713, 0], ["Ag", "3k", 0.2337, 0.1959, 0.5], ["In", "3j", 0.11, 0.7257, 0], ["In", "3j", 0.3828, 0.1737, 0], ["In", "3k", 0.0504, 0.2891, 0.5], ["In", "3k", 0.5292, 0.4223, 0.5]], "relaxed_in": "r²SCAN", "starting_structure": "a calculated one from the Alexandria database"}, "ground_state": {"method": "r²SCAN", "program": "our DFT code", "energy_above_hull_meV_per_atom": 53, "magnetic_order": "none"}, "run_times": {"this_property": ["Our DFT code, r²SCAN single point with Bader charges (21 atoms, 300 k-points): 43 s on 16 vCPUs (Intel Xeon)."]}}